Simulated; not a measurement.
{"formula": "MgZn2O3", "space_group": "Imm2", "property": "dielectric response", "method": {"name": "r²SCAN perturbation theory, at 0 K", "program": "dft", "known_error": "In our tests against measurements, in r²SCAN, electronic permittivities of main-group and closed-shell compounds were typically 4% too high (65 crystals), and static ones under 20 were 4% off (85, mostly measured at room temperature)."}, "notes": ["The indices and the reflectance, at normal incidence, hold well below the gap and above the vibrations, and the polarisability is by Clausius and Mossotti's relation. A single permittivity is a mean over directions, and the single index and the reflectance follow from the mean electronic permittivity. The principal indices are listed lowest first, and the birefringence is their spread.", "Tensors have x along a and y in the plane of a and b, and a Born tensor is that of the atom at its site's listed position, with a row for each direction of the field. An element's sites are numbered in the structure's order.", "The listed frequencies are harmonic, at Γ and transverse, with each degenerate set given once. Stability away from Γ wasn't calculated.", "The static permittivity is for a cell that keeps its shape, so it leaves out any part from a piezoelectric strain.", "The remaining notes are on the crystal's structure and ground state.", "The gap of an oxide of Zn, Cd, In or tetravalent Sn in r²SCAN is often half the real one."], "values": {"static_permittivity": 7.6, "electronic_permittivity": 3.7, "ionic_permittivity": 3.9, "refractive_index": 1.92, "principal_refractive_indices": [1.914, 1.919, 1.935], "birefringence": 0.021, "reflectance_below_the_gap": 0.1, "electronic_polarisability_Å3_per_formula_unit": 8.0, "static_permittivity_tensor": [[7.79, 0, 0], [0, 7.52, 0], [0, 0, 7.49]], "electronic_permittivity_tensor": [[3.74, 0, 0], [0, 3.68, 0], [0, 0, 3.66]], "born_charges_e": [{"site": "Mg", "mean": 1.9, "tensor": [[1.81, 0, 0], [0, 1.91, 0], [0, 0, 1.97]]}, {"site": "Zn", "mean": 2.03, "tensor": [[2.09, 0, 0], [0, 2.02, -0.14], [0, 0.15, 1.97]]}, {"site": "O1", "mean": -1.94, "tensor": [[-1.68, 0, 0], [0, -2.19, 0], [0, 0, -1.95]]}, {"site": "O2", "mean": -2.0, "tensor": [[-2.15, 0, 0], [0, -1.88, -0.14], [0, -0.11, -1.98]]}], "infrared_active_frequencies_cm-1": [168, 195, 199, 307, 307, 402, 443, 445, 512, 527, 537, 542, 545], "permittivity_that_each_adds": [0.05, 0.04, 0.03, 0.2, 0.2, 1.11, 0.95, 0.94, 0.0, 0.0, 0.1, 0.09, 0.19], "other_optical_frequencies_cm-1": [119, 443], "highest_polar_longitudinal_frequency_cm-1": 638}, "structure": {"cell": {"a": 3.231, "b": 9.662, "c": 4.536}, "sites": [["Mg", "2a", 0, 0, 0], ["Zn", "4d", 0, 0.3333, 0.9961], ["O", "2b", 0, 0.5, 0.7443], ["O", "4d", 0, 0.1656, 0.7481]], "relaxed_in": "r²SCAN", "starting_structure": "a calculated one from the Alexandria database"}, "ground_state": {"method": "r²SCAN", "program": "dft", "energy_above_hull_meV_per_atom": 47, "magnetic_order": "none"}, "notes_on_the_results": {"notes": ["Of the 3.90 that the ions add to the mean permittivity, 1.11 comes from the vibration at 402 cm⁻¹ (kinetic energy 83% O and 15% Zn), 0.95 from that at 443 cm⁻¹ (71% O and 23% Mg) and 0.94 from that at 445 cm⁻¹ (72% O and 22% Mg). The lowest vibration that adds 0.1 or more is at 307 cm⁻¹ (39% Mg, 39% Zn and 22% O), and adds 0.20. The polar vibrations' mean frequency, weighted by what each adds and taken over inverse squares, is 409 cm⁻¹. That leaves out those under 199 cm⁻¹, which together add only 0.08.", "The lowest optical vibration's kinetic energy is 90% Zn and 10% O, and the highest one's 63% O and 37% Mg."]}, "run_times": {"this_property": ["r²SCAN DFPT Γ-point phonons, permittivity and Born charges with their ground state (6 atoms, 192 k-points, further k-points of its own for the field's response): 48 s on 4 vCPUs (Intel Xeon 6975P-C)."]}}